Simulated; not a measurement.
{"formula": "BaAgSn3", "space_group": "I4mm", "property": "surface energy and work function", "of": {"face": "(0 0 1)", "terminations": ["half a plane of Ba, with Sn at 1.17 Å beneath it as cut", "half a plane of Ba, with Ag at 1.58 Å beneath it as cut"]}, "method": {"name": "r²SCAN on a slab", "program": "dft", "known_error": "In our r²SCAN tests, work functions were 0.2 eV too low on average and up to 0.7 (37 faces of 16 crystals), and five elements' mean surface energies within 21% of measurement; compounds' are untested."}, "notes": ["The surface stress is rough: in our test on one face of a metal, it went from 0.8 to 1.9 N/m with the mesh and the thickness.", "The cut leaves half of one plane on each side, and a face that ends in a whole plane can have very different values.", "The cut breaks 23.4 Ba–Sn (3.76 to 3.80 Å), 9.8 Ba–Ag (3.91 to 4.09 Å) and 3.9 Ag–Sn (2.75 Å) bonds per nm², for the two new faces together.", "The slab's two sides differ, so its energy and stress are their means, and any pair of numbers is in the order of the terminations.", "The slab is bare and stoichiometric. A learned potential (PET-OMat) chose its cut and starting positions, from which r²SCAN relaxed it, with its middle held. A reconstruction may have been missed, and no other thickness was tried.", "The values leave out spin–orbit coupling."], "values": {"mean_surface_energy_J_per_m2": 0.69, "work_function_eV": [2.76, 1.55], "mean_tensile_surface_stress_averaged_over_directions_N_per_m": -0.2, "outer_atoms_move_out_from_slab_middle_A": [{"Ba": -0.37}, {"Ba": -0.59}]}, "structure": {"cell": {"a": 5.059, "c": 11.349}, "sites": [["Ba", "2a", 0, 0, 0], ["Ag", "2a", 0, 0, 0.3607], ["Sn", "2a", 0, 0, 0.6031], ["Sn", "4b", 0, 0.5, 0.2497]], "relaxed_in": "r²SCAN", "starting_structure": "a calculated one from the Open Quantum Materials Database", "slab": {"atoms": 30, "thickness_A": 17.0, "surface_cell": {"a": 7.15, "b": 7.15, "gamma": 90.0}}}, "ground_state": {"method": "r²SCAN", "program": "dft", "energy_above_hull_meV_per_atom": 0, "magnetic_order": "none"}, "notes_on_the_results": {"notes": ["Another cut of this face gives 0.62 J/m², as the mean of its two sides."]}, "run_times": {"this_property": ["The learned potential PET-OMat, first guess at the structure, which DFT may not use (5 atoms): 8 s on 4 vCPUs (Intel Xeon).", "The learned potential PET-OMat, screening and relaxations of candidate slabs, 3 runs (at most 112 atoms): from 29 s (1 face) to 3.3 min (12 faces) on 16 vCPUs, summing to 4.7 min.", "r²SCAN relaxation in a fixed cell, 5 runs (cell with vacuum): from 35 s (15 atoms, 64 k-points, 4 steps) to 2.5 min (30 atoms, 24 k-points, 5 steps) on 16 vCPUs, summing to 7.1 min.", "r²SCAN single point, 7 runs: from 33 s (15 atoms, 121 k-points, cell with vacuum) to 2.1 min (10 atoms, 810 k-points) on 16 vCPUs, summing to 9.1 min.", "r²SCAN single point, 3 runs (5 atoms): from 56 s (1,452 k-points) to 1.9 min (1,584 k-points) on 4 vCPUs (AMD EPYC), summing to 4.0 min.", "Together these used 5.8 vCPU-hours.", "These runs were for 5 cuts of its faces together."]}}